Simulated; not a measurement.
{"formula": "C12H15FN2O4", "space_group": "C2", "property": "Bader charges", "method": {"name": "r²SCAN+rVV10, with Bader's analysis of the density", "program": "our DFT code", "known_error": "In our tests on over 100 crystals, our DFT code's and VASP's mean charges of an element differed by 0.01 e in the median, and by about 0.3 e at most, in perchlorates, where our DFT code's match a calculation with all the electrons."}, "notes": ["Sites are numbered by element in the order of the structure's list, and are given only where an element's atoms differ by 0.05 e or more.", "A Bader charge is not an oxidation state: in a salt it's usually smaller, and in an alloy it also counts how the atoms share the space.", "Our own script averages the atoms' charges, and gives any maximum of the density on a bond between two like atoms of a non-metal or metalloid to those atoms.", "The remaining notes are on the crystal's structure and ground state.", "In a crystal of molecules, the gap in r²SCAN+rVV10 was typically 35 to 45% narrower than by G₀W₀ in our tests."], "structure": {"cell": {"a": 19.921, "b": 8.346, "c": 6.781, "beta": 97.27}, "sites": [["C", "4c", 0.0029, 0, 0.2697], ["C", "4c", 0.0376, 0.7109, 0.2421], ["C", "4c", 0.0542, 0.8843, 0.2365], ["C", "4c", 0.0882, 0.2124, 0.2664], ["C", "4c", 0.1166, 0.9392, 0.2128], ["C", "4c", 0.1219, 0.4059, 0.7765], ["C", "4c", 0.1526, 0.5726, 0.8197], ["C", "4c", 0.1766, 0.6507, 0.6359], ["C", "4c", 0.2074, 0.5631, 0.9922], ["C", "4c", 0.2038, 0.1491, 0.2087], ["C", "4c", 0.2276, 0.092, 0.0199], ["C", "4c", 0.2477, 0.5959, 0.6128], ["H", "4c", 0.0108, 0.6846, 0.8453], ["H", "4c", 0.0102, 0.246, 0.6938], ["H", "4c", 0.0326, 0.673, 0.3938], ["H", "4c", 0.0707, 0.4113, 0.5095], ["H", "4c", 0.0764, 0.6368, 0.1883], ["H", "4c", 0.1104, 0.3536, 0.9162], ["H", "4c", 0.1115, 0.6486, 0.8609], ["H", "4c", 0.1337, 0.8592, 0.6674], ["H", "4c", 0.1435, 0.6139, 0.5019], ["H", "4c", 0.1574, 0.859, 0.1859], ["H", "4c", 0.1581, 0.3274, 0.7153], ["H", "4c", 0.1924, 0.5277, 0.1344], ["H", "4c", 0.19, 0.0798, 0.8902], ["H", "4c", 0.2024, 0.2797, 0.2105], ["H", "4c", 0.2495, 0.4661, 0.5908], ["O", "4c", 0.0562, 0.9691, 0.7077], ["O", "4c", 0.0598, 0.4122, 0.6465], ["O", "4c", 0.1033, 0.3553, 0.2918], ["O", "4c", 0.1787, 0.82, 0.6515], ["N", "4c", 0.0241, 0.1584, 0.2762], ["N", "4c", 0.134, 0.0981, 0.2246], ["F", "4c", 0.2324, 0.1661, 0.5585]], "relaxed_in": "r²SCAN+rVV10", "starting_structure": "a measured one from the Crystallography Open Database"}, "values": {"mean_charges_e": {"C": 0.47, "H": 0.17, "O": -1.21, "N": -1.32, "F": -0.68}, "charges_of_unlike_sites_e": {"C1": 1.42, "C2": 0.01, "C3": 0.07, "C4": 1.97, "C5": 0.4, "C6": 0.5, "C7": 0.03, "C8": 0.55, "C9": -0.06, "C10": 0.34, "C11": -0.07, "C12": 0.53, "H1": 0.04, "H2": 0.53, "H3": 0.04, "H4": 0.62, "H5": 0.04, "H6": 0.03, "H7": 0.02, "H8": 0.62, "H9": 0.03, "H10": 0.11, "H11": 0.05, "H12": 0.07, "H13": 0.09, "H14": 0.12, "H15": 0.09, "O1": -1.25, "O2": -1.18, "O3": -1.25, "O4": -1.17}, "mean_basin_volumes_Å3": {"C": 7.9, "H": 5.1, "O": 16.4, "N": 12.6, "F": 15.1}}, "ground_state": {"method": "r²SCAN+rVV10", "program": "our DFT code", "energy_above_hull_meV_per_atom": 212, "magnetic_order": "none"}, "run_times": {"this_property": ["Our DFT code, r²SCAN+rVV10 single point with Bader charges (68 atoms, 75 k-points): 45 s on 16 vCPUs (AMD EPYC)."]}}